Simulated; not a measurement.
{"material": "Ru(0001) on Si₂N₂O(110) (sinoite structure)", "family": "metal films on covalent crystals", "design": {"metal": "Ru(0001)", "substrate": "Si2N2O(110)"}, "interface": "Ru(0001) on Si₂N₂O(110) (sinoite structure)", "metal_structure": "hcp", "model": "A clean film on a clean face, at 0 K. It is strained to a common cell with at least six of its atoms to a layer, and never to a smaller one or a multiple of that, even where the two lattices match, so it usually meets the face at many different sites. The work of adhesion is the work to part them, or twice the metal's surface energy if that is less. The contact angle follows from it by the Young–Dupré equation.", "method": "r²SCAN+rVV10 with PAW at 450 eV, in the DFT code. The learned potential PET-MAD searched for the face's reconstruction and the film's placing, and DFT relaxed the lowest that it found, with the ceramic's lower half held and the film's outer layers rigid. There is no dipole correction. Each material's crystal and surface energy, and an insulator's band edges, were calculated once beforehand, and aren't among this design's timed runs.", "check_against_measurements": {"summary": "This method failed its check. The work of adhesion was compared with published wetting, mostly read at second hand. Nearly all is of liquid drops, whose works were divided by 0.78, the median ratio of the liquids' measured tensions to the calculated surface energies. On 27 pairs, changes were 0.65 J/m² off, where 0.45 was allowed and predicting none gives 0.61, and the values were 0.7 J/m² too high on average, perhaps because the measured faces were oxidised. Changes of metal on one crystal were 0.44 off, against 0.70, and changes of crystal 0.92, against 0.36. The angle was not scored, and the height and the barrier are unchecked. Only six of the listed crystals were compared, and no film of Sb, Bi or a compound.", "properties": {}}, "known_limit": "The work to part is the strained film's, while the metal's surface energy is the unstrained one. The contact angle, the cap on the work of adhesion and any interface energy therefore mix the two, and may be biased where the strain changes the film's area by over 5%, as it does in this cell. The size of that bias wasn't calculated.", "work_of_adhesion_J_per_m2": 2.19, "work_to_part_J_per_m2": 2.19, "work_to_part_before_sides_relax_J_per_m2": 3.19, "work_to_part_by_PET_MAD_J_per_m2": 1.58, "given_back_as_sides_relax_J_per_m2": {"film": 0.13, "ceramic": 0.87}, "contact_angle_degrees": 109, "metal_surface_energy_J_per_m2": 3.24, "ceramic_surface_energy_mean_of_both_faces_J_per_m2": 2.17, "first_layer_above_highest_ceramic_atom_angstrom": 1.95, "first_layer_to_nearest_ceramic_atom": {"Ru–N": {"least_angstrom": 2.03, "mean_angstrom": 2.86, "film_atoms": 17, "film_atoms_near_the_least": 5, "near_means_within_angstrom": 0.35}, "Ru–Si": {"least_angstrom": 2.31, "mean_angstrom": 2.92, "film_atoms": 17, "film_atoms_near_the_least": 4, "near_means_within_angstrom": 0.35}, "Ru–O": {"least_angstrom": 2.64, "mean_angstrom": 3.37, "film_atoms": 17, "film_atoms_near_the_least": 3, "near_means_within_angstrom": 0.35}}, "in_the_top_angstrom_of_a_cell_of_the_bare_face": "1 N, 1 Si and 1 O", "area_angstrom2": 101.0, "film_principal_strains": [0.0034, -0.059], "angle_as_laid_between_film_shortest_in_plane_bond_and_face_shortest_repeat_degrees": 6.8, "k_mesh": [4, 2, 1], "electron_barrier_with_HSE06_edges_eV": 4.25, "ceramic_HSE06_gap_on_its_mesh_eV": 6.68, "barrier_range_over_the_middle_atoms_eV": 0.41, "barrier_definition": "The bulk's HSE06 conduction edge, lined up on the electrostatic potential at the slab's middle atoms, less the slab's r²SCAN+rVV10 Fermi level. The range is the span of those atoms' line-ups. That span is between single sites of a thin, relaxed slab, and isn't the mean's error. In 173 test designs the innermost atoms alone moved the mean by at most about 0.25 eV.", "bulk_HSE06_and_r2SCAN_edges_seconds_on_16_CPUs": 11, "crystals": ["Si₂N₂O is indexed in Cmc21, with a = 8.867 Å, b = 5.481 Å, c = 4.845 Å, as DFT relaxed it. It started from the Crystallography Open Database's entry 2000185, which PET-MAD relaxed first."], "structure_relaxed_by_PET_MAD": {"cell_angstrom": [[4.845, 5.212, 0.0], [-9.69, 10.424, 0.0], [0.0, 0.0, 27.356]], "elements": ["N", "N", "N", "N", "Si", "Si", "Si", "Si", "O", "O", "O", "O", "N", "N", "N", "N", "Si", "Si", "Si", "Si", "Si", "Si", "Si", "Si", "N", "N", "N", "N", "O", "O", "O", "O", "Si", "Si", "Si", "Si", "N", "N", "N", "N", "N", "N", "N", "N", "Si", "Si", "Si", "Si", "O", "O", "O", "O", "N", "N", "N", "N", "Si", "Si", "Si", "Si", "Si", "Si", "Si", "Si", "N", "N", "N", "N", "O", "O", "O", "O", "Si", "Si", "Si", "Si", "N", "N", "N", "N", "Ru", "Ru", "Ru", "Ru", "Ru", "Ru", "Ru", "Ru", "Ru", "Ru", "Ru", "Ru", "Ru", "Ru", "Ru", "Ru", "Ru", "Ru", "Ru", "Ru", "Ru", "Ru", "Ru", "Ru", "Ru", "Ru", "Ru", "Ru", "Ru", "Ru", "Ru", "Ru", "Ru", "Ru", "Ru", "Ru", "Ru", "Ru", "Ru", "Ru", "Ru", "Ru", "Ru", "Ru", "Ru", "Ru", "Ru", "Ru", "Ru", "Ru", "Ru", "Ru", "Ru", "Ru", "Ru", "Ru", "Ru", "Ru", "Ru", "Ru", "Ru", "Ru", "Ru", "Ru", "Ru", "Ru", "Ru", "Ru"], "positions_angstrom": [[-4.111, 8.707, 5.5], [-4.111, 13.919, 5.5], [0.734, 3.495, 5.5], [0.734, 8.707, 5.5], [-2.609, 9.068, 5.913], [-7.454, 9.068, 5.913], [2.236, 3.856, 5.913], [-2.609, 3.856, 5.913], [-2.027, 5.338, 6.029], [-2.027, 10.55, 6.029], [-6.872, 10.55, 6.029], [2.818, 5.338, 6.029], [-1.66, 7.904, 6.653], [-6.505, 7.904, 6.653], [-6.505, 13.117, 6.653], [-1.66, 2.692, 6.653], [0.035, 8.137, 6.9], [-4.81, 8.137, 6.9], [-4.81, 13.349, 6.9], [0.035, 2.925, 6.9], [-2.415, 6.454, 7.186], [-2.415, 11.666, 7.186], [-7.26, 11.666, 7.186], [2.43, 6.454, 7.186], [-4.095, 6.64, 7.472], [-4.095, 11.852, 7.472], [0.75, 1.427, 7.472], [0.75, 6.64, 7.472], [-4.623, 9.217, 8.137], [-4.623, 14.43, 8.137], [0.222, 4.005, 8.137], [0.222, 9.217, 8.137], [-0.002, 5.551, 8.589], [-4.847, 5.551, 8.589], [-4.847, 10.763, 8.589], [-0.002, 0.339, 8.589], [-1.678, 5.931, 8.65], [-1.678, 11.143, 8.65], [-6.523, 11.143, 8.65], [3.167, 5.931, 8.65], [-4.089, 5.716, 10.113], [-4.095, 10.941, 10.151], [-8.932, 10.952, 10.123], [0.751, 5.718, 10.111], [-2.423, 6.109, 10.214], [-2.416, 11.317, 10.216], [-7.259, 11.329, 10.209], [2.414, 6.117, 10.189], [-2.195, 7.601, 10.838], [-6.992, 7.611, 10.769], [-7.002, 12.851, 10.711], [-2.22, 2.442, 10.652], [-1.664, 10.205, 11.314], [-6.504, 10.228, 11.321], [3.176, 5.033, 11.296], [-1.676, 4.988, 11.29], [-0.005, 5.211, 11.566], [0.014, 10.438, 11.585], [-4.837, 10.476, 11.647], [-4.835, 15.663, 11.588], [-2.408, 8.78, 11.955], [-7.25, 8.77, 11.899], [2.43, 3.57, 11.856], [-2.422, 3.533, 11.848], [-4.07, 9.066, 12.291], [-4.084, 14.22, 12.135], [0.748, 3.782, 12.122], [0.764, 9.024, 12.198], [-4.521, 6.453, 12.593], [-4.566, 11.641, 12.772], [0.351, 1.161, 12.712], [0.266, 6.416, 12.616], [0.042, 7.886, 13.285], [-4.865, 7.886, 13.294], [-4.848, 13.187, 13.295], [0.02, 2.684, 13.254], [-1.618, 8.36, 13.453], [-6.535, 8.256, 13.375], [-6.518, 13.503, 13.293], [-1.67, 2.937, 13.246], [-1.125, 9.68, 15.359], [-2.177, 7.298, 15.262], [1.46, 10.033, 15.461], [-2.495, 11.879, 15.404], [-3.694, 9.383, 15.424], [0.089, 12.148, 15.5], [-3.987, 13.995, 15.426], [-5.086, 11.494, 15.404], [-1.444, 14.283, 15.353], [-5.378, 16.148, 15.442], [-6.575, 13.676, 15.326], [-2.838, 16.441, 15.477], [-6.802, 18.302, 15.239], [-7.953, 15.848, 15.482], [-9.087, 13.427, 15.498], [-9.308, 18.015, 15.553], [-10.508, 15.564, 15.471], [-1.172, 11.216, 17.533], [-2.3, 8.764, 17.493], [1.425, 11.532, 17.563], [-2.581, 13.378, 17.531], [-3.716, 10.927, 17.499], [-0.028, 13.684, 17.508], [-4.004, 15.531, 17.576], [-5.159, 13.063, 17.484], [-6.288, 10.614, 17.526], [-5.446, 17.67, 17.523], [-6.569, 15.2, 17.51], [-7.7, 12.767, 17.563], [-6.858, 19.792, 17.508], [-7.973, 17.355, 17.596], [-9.133, 14.927, 17.599], [0.262, 9.105, 17.564], [-10.58, 17.055, 17.554], [-1.091, 9.706, 19.728], [-2.231, 7.253, 19.728], [1.474, 10.012, 19.728], [-2.516, 11.852, 19.728], [-3.656, 9.399, 19.728], [0.049, 12.158, 19.728], [-3.94, 13.998, 19.728], [-5.08, 11.545, 19.728], [-1.376, 14.305, 19.728], [-5.366, 16.144, 19.728], [-6.506, 13.692, 19.728], [-2.8, 16.451, 19.728], [-6.79, 18.29, 19.728], [-7.93, 15.838, 19.728], [-9.07, 13.385, 19.728], [-9.356, 17.984, 19.728], [-10.496, 15.531, 19.728], [-1.186, 11.239, 21.856], [-2.326, 8.786, 21.856], [1.379, 11.545, 21.856], [-2.611, 13.385, 21.856], [-3.751, 10.932, 21.856], [-0.046, 13.691, 21.856], [-4.036, 15.531, 21.856], [-5.176, 13.078, 21.856], [-6.316, 10.626, 21.856], [-5.461, 17.677, 21.856], [-6.601, 15.224, 21.856], [-7.74, 12.772, 21.856], [-6.886, 19.823, 21.856], [-8.025, 17.371, 21.856], [-9.166, 14.918, 21.856], [0.239, 9.092, 21.856], [-10.59, 17.064, 21.856]]}, "structure_relaxed_by_DFT": {"cell_angstrom": [[4.845, 5.212, 0.0], [-9.69, 10.424, 0.0], [0.0, 0.0, 27.356]], "elements": ["N", "N", "N", "N", "Si", "Si", "Si", "Si", "O", "O", "O", "O", "N", "N", "N", "N", "Si", "Si", "Si", "Si", "Si", "Si", "Si", "Si", "N", "N", "N", "N", "O", "O", "O", "O", "Si", "Si", "Si", "Si", "N", "N", "N", "N", "N", "N", "N", "N", "Si", "Si", "Si", "Si", "O", "O", "O", "O", "N", "N", "N", "N", "Si", "Si", "Si", "Si", "Si", "Si", "Si", "Si", "N", "N", "N", "N", "O", "O", "O", "O", "Si", "Si", "Si", "Si", "N", "N", "N", "N", "Ru", "Ru", "Ru", "Ru", "Ru", "Ru", "Ru", "Ru", "Ru", "Ru", "Ru", "Ru", "Ru", "Ru", "Ru", "Ru", "Ru", "Ru", "Ru", "Ru", "Ru", "Ru", "Ru", "Ru", "Ru", "Ru", "Ru", "Ru", "Ru", "Ru", "Ru", "Ru", "Ru", "Ru", "Ru", "Ru", "Ru", "Ru", "Ru", "Ru", "Ru", "Ru", "Ru", "Ru", "Ru", "Ru", "Ru", "Ru", "Ru", "Ru", "Ru", "Ru", "Ru", "Ru", "Ru", "Ru", "Ru", "Ru", "Ru", "Ru", "Ru", "Ru", "Ru", "Ru", "Ru", "Ru", "Ru", "Ru"], "positions_angstrom": [[-4.111, 8.707, 5.5], [-4.111, 13.919, 5.5], [0.734, 3.495, 5.5], [0.734, 8.707, 5.5], [-2.609, 9.068, 5.913], [-7.454, 9.068, 5.913], [2.236, 3.856, 5.913], [-2.609, 3.856, 5.913], [-2.027, 5.338, 6.029], [-2.027, 10.55, 6.029], [-6.872, 10.55, 6.029], [2.818, 5.338, 6.029], [-1.66, 7.904, 6.653], [-6.505, 7.904, 6.653], [-6.505, 13.117, 6.653], [-1.66, 2.692, 6.653], [0.035, 8.137, 6.9], [-4.81, 8.137, 6.9], [-4.81, 13.349, 6.9], [0.035, 2.925, 6.9], [-2.415, 6.454, 7.186], [-2.415, 11.666, 7.186], [-7.26, 11.666, 7.186], [2.43, 6.454, 7.186], [-4.095, 6.64, 7.472], [-4.095, 11.852, 7.472], [0.75, 1.427, 7.472], [0.75, 6.64, 7.472], [-4.623, 9.217, 8.137], [-4.623, 14.43, 8.137], [0.222, 4.005, 8.137], [0.222, 9.217, 8.137], [-0.002, 5.551, 8.589], [-4.847, 5.551, 8.589], [-4.847, 10.763, 8.589], [-0.002, 0.339, 8.589], [-1.678, 5.931, 8.65], [-1.678, 11.143, 8.65], [-6.523, 11.143, 8.65], [3.167, 5.931, 8.65], [-4.094, 5.712, 10.111], [-4.104, 10.947, 10.157], [-8.94, 10.974, 10.128], [0.744, 5.733, 10.112], [-2.43, 6.115, 10.209], [-2.422, 11.317, 10.21], [-7.26, 11.327, 10.205], [2.411, 6.117, 10.189], [-2.2, 7.609, 10.823], [-6.978, 7.615, 10.736], [-6.97, 12.841, 10.703], [-2.187, 2.425, 10.686], [-1.679, 10.21, 11.317], [-6.516, 10.228, 11.327], [3.162, 5.023, 11.286], [-1.685, 4.992, 11.28], [-0.008, 5.194, 11.556], [0.005, 10.421, 11.574], [-4.847, 10.475, 11.651], [-4.85, 15.657, 11.579], [-2.427, 8.782, 11.94], [-7.263, 8.76, 11.867], [2.423, 3.556, 11.834], [-2.434, 3.544, 11.844], [-4.091, 9.053, 12.28], [-4.099, 14.201, 12.075], [0.737, 3.742, 12.073], [0.74, 8.987, 12.162], [-4.5, 6.423, 12.588], [-4.578, 11.627, 12.794], [0.274, 1.12, 12.76], [0.266, 6.356, 12.654], [0.021, 7.856, 13.27], [-4.879, 7.852, 13.271], [-4.841, 13.197, 13.267], [0.012, 2.685, 13.248], [-1.64, 8.353, 13.432], [-6.552, 8.222, 13.343], [-6.513, 13.511, 13.278], [-1.667, 3.034, 13.276], [-1.125, 9.647, 15.288], [-2.157, 7.281, 15.227], [1.49, 10.05, 15.433], [-2.431, 11.905, 15.332], [-3.66, 9.389, 15.394], [0.121, 12.184, 15.481], [-3.962, 13.957, 15.397], [-5.053, 11.504, 15.391], [-1.425, 14.294, 15.278], [-5.341, 16.137, 15.399], [-6.549, 13.688, 15.31], [-2.783, 16.448, 15.431], [-6.787, 18.295, 15.253], [-7.912, 15.859, 15.434], [-9.059, 13.39, 15.488], [-9.291, 18.023, 15.537], [-10.493, 15.526, 15.417], [-1.139, 11.218, 17.499], [-2.265, 8.765, 17.475], [1.448, 11.528, 17.526], [-2.547, 13.38, 17.502], [-3.679, 10.931, 17.438], [0.012, 13.688, 17.487], [-3.966, 15.525, 17.509], [-5.116, 13.064, 17.476], [-6.256, 10.616, 17.486], [-5.417, 17.657, 17.506], [-6.538, 15.205, 17.464], [-7.674, 12.762, 17.532], [-6.827, 19.79, 17.474], [-7.955, 17.346, 17.553], [-9.098, 14.929, 17.545], [0.296, 9.107, 17.536], [-10.556, 17.044, 17.506], [-1.062, 9.709, 19.662], [-2.202, 7.256, 19.662], [1.503, 10.015, 19.662], [-2.487, 11.855, 19.662], [-3.627, 9.402, 19.662], [0.078, 12.162, 19.662], [-3.912, 14.001, 19.662], [-5.052, 11.548, 19.662], [-1.347, 14.308, 19.662], [-5.337, 16.147, 19.662], [-6.477, 13.695, 19.662], [-2.772, 16.454, 19.662], [-6.762, 18.294, 19.662], [-7.902, 15.841, 19.662], [-9.042, 13.388, 19.662], [-9.327, 17.987, 19.662], [-10.467, 15.534, 19.662], [-1.157, 11.242, 21.79], [-2.297, 8.789, 21.79], [1.408, 11.548, 21.79], [-2.582, 13.388, 21.79], [-3.722, 10.935, 21.79], [-0.017, 13.694, 21.79], [-4.007, 15.534, 21.79], [-5.147, 13.081, 21.79], [-6.287, 10.629, 21.79], [-5.432, 17.68, 21.79], [-6.572, 15.228, 21.79], [-7.712, 12.775, 21.79], [-6.857, 19.826, 21.79], [-7.997, 17.374, 21.79], [-9.137, 14.921, 21.79], [0.268, 9.096, 21.79], [-10.562, 17.067, 21.79]]}, "run_times": ["search of a film's placings with PET-MAD (148 atoms): 110 s on 16 vCPUs (AMD EPYC).", "r²SCAN+rVV10 relaxation of a slab, 5 runs (68 to 148 atoms): 70 to 930 s each on 16 vCPUs (AMD EPYC, Intel Xeon).", "r²SCAN+rVV10 levels of a slab (148 atoms): 86 s on 16 vCPUs (AMD EPYC)."]}